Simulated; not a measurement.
{"formula": "AgInZrTe3", "space_group": "P2_1/m", "property": "electric field gradients and quadrupole couplings", "method": {"name": "r²SCAN+rVV10", "program": "dft", "known_error": "In our tests on 74 crystals, 83 quadrupole couplings of various elements lay typically 10% from the measured ones, and within 25% four times in five, though small ones can be far off."}, "notes": ["The gradients are for atoms at rest. Vzz is the tensor's principal value of largest size. A coupling is the size of eQVzz/h, for the isotope's tabulated quadrupole moment Q (Stone, IAEA, INDC(NDS)-0833, 2021). A site's number counts its element's sites in the structure's order.", "Spin–orbit coupling is left out, which can move the gradients at and beside In and Te. In our tests it moved some heavy elements' by next to nothing, and Bi's in Bi₂Se₃ by over half.", "The remaining notes are on the crystal's structure and ground state.", "r²SCAN+rVV10 puts Cu's and Ag's filled d levels too high, so such a compound's gap is typically 0.6 to 1.1 eV too narrow, and can close."], "caution": "Some of these results are doubtful; see the notes after them.", "structure": {"cell": {"a": 8.839, "b": 4.147, "c": 10.005, "beta": 107.73}, "sites": [["Ag", "2e", 0.0787, 0.25, 0.0968], ["In", "2e", 0.2242, 0.25, 0.7583], ["Zr", "2e", 0.6932, 0.25, 0.672], ["Te", "2e", 0.096, 0.25, 0.3766], ["Te", "2e", 0.5526, 0.25, 0.3589], ["Te", "2e", 0.7337, 0.25, 0.9659]], "relaxed_in": "r²SCAN+rVV10", "starting_structure": "a calculated one from the Alexandria database"}, "values": {"sites": {"Ag": {"Vzz_1e21_V_per_m2": 0.9, "asymmetry": 0.07}, "In": {"Vzz_1e21_V_per_m2": 2.89, "asymmetry": 0.86, "Vzz_axis": "at 71° to its shortest bond (to Te)", "isotope": "115In", "quadrupole_coupling_size_MHz": 53.9, "highest_NQR_line_MHz": 8.43}, "Zr": {"Vzz_1e21_V_per_m2": -3.94, "asymmetry": 0.19, "isotope": "91Zr", "quadrupole_coupling_size_MHz": 16.8, "highest_NQR_line_MHz": 5.0}, "Te1": {"Vzz_1e21_V_per_m2": 14.9, "asymmetry": 0.06}, "Te2": {"Vzz_1e21_V_per_m2": -6.95, "asymmetry": 0.38}, "Te3": {"Vzz_1e21_V_per_m2": 15.9, "asymmetry": 0.68}}}, "ground_state": {"method": "r²SCAN+rVV10", "program": "dft", "energy_above_hull_meV_per_atom": 66, "magnetic_order": "none"}, "notes_on_the_results": {"notes": ["By Löwdin's projections, In's p orbital along the axis of Vzz holds 0.36 electrons, and the two across it 0.41 each on average. These counts move charge from anions to cations, so they compare only between sites with like neighbours, and to about 0.03 electron. In our tests an imbalance of under 0.2 electron followed the gradient poorly.", "Where the asymmetry is near 1, Vzz's sign and axis say little."]}, "run_times": {"this_property": ["r²SCAN+rVV10 single point with electric field gradients (12 atoms, 120 k-points): 12 s on 16 vCPUs (AMD EPYC).", "r²SCAN+rVV10 single point (12 atoms, 120 k-points): 18 s on 16 vCPUs (AMD EPYC).", "Together these used 8.0 vCPU-minutes."]}}